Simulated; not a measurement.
{"formula": "Sr2Cu3AgGa4", "space_group": "P-4m2", "property": "relaxed structure and formation energy", "method": {"name": "r²SCAN", "program": "dft", "known_error": "On alloys and other crystals with few anions or none in our tests, it missed measured formation enthalpies by 0.05 eV per atom and volumes by 1.5% on average. Its competing phases and elements may have used any of our builds. Put on one zero, their energies agreed within 0.13 meV per atom in nine of ten, but about one magnetic run in fifty ended in another state."}, "notes": ["A learned potential took the relaxation's first steps, and DFT finished it. No distortion of lower symmetry was looked for, except any that an order of spins or orbitals brings, so the crystal may be unstable against one.", "The hull is built from a list of measured and predicted phases of these elements, in the same method. Most of those were relaxed by a learned potential and then loosely by DFT, which in a few left the potential's cell as it was.", "In our tests the cohesive energies of 22 transition metals missed by 0.4 eV per atom on average, and a compound carries its elements' errors in proportion.", "The states at the Fermi level are averaged over about 0.1 eV.", "A label such as Cu1 counts that element's sites, in the structure's order.", "The formation energy is relative to fcc Sr (ferromagnetic in r²SCAN, unlike the real metal; the moments lower that metal by about 8 meV per Sr atom), fcc Cu, fcc Ag and α-Ga.", "Our list of phases has no other structure of this formula, so none was compared."], "structure": {"cell": {"a": 4.318, "c": 10.425}, "sites": [["Sr", "2g", 0, 0.5, 0.2544], ["Cu", "1a", 0, 0, 0], ["Cu", "2g", 0, 0.5, 0.6242], ["Ag", "1b", 0.5, 0.5, 0], ["Ga", "1c", 0.5, 0.5, 0.5], ["Ga", "1d", 0, 0, 0.5], ["Ga", "2g", 0, 0.5, 0.8661]], "relaxed_in": "r²SCAN", "before_relaxation": {"source": "a calculated one from the Alexandria database", "space_group": "P-4m2", "cell": {"a": 4.347, "c": 10.634}, "sites": [["Sr", "2g", 0, 0.5, 0.2554], ["Cu", "1a", 0, 0, 0], ["Cu", "2g", 0, 0.5, 0.626], ["Ag", "1b", 0.5, 0.5, 0], ["Ga", "1c", 0.5, 0.5, 0.5], ["Ga", "1d", 0, 0, 0.5], ["Ga", "2g", 0, 0.5, 0.864]]}}, "values": {"formation_energy_eV_per_atom": -0.3, "energy_above_hull_meV_per_atom": 70, "cohesive_energy_eV_per_atom": 3.25, "band_gap_eV": 0.0, "states_at_fermi_level_per_eV_per_atom": 0.46, "unenhanced_sommerfeld_coefficient_mJ_per_K2_per_mol_of_atoms": 1.09, "density_g_per_cm3": 6.43, "volume_Å3_per_atom": 19.44, "magnetic_order": "none", "dimensions_of_bonding": 3, "is_polar": false, "nearest_neighbours_Å": {"Cu–Ga": 2.52, "Ag–Ga": 2.57, "Sr–Ga": 3.3}, "neighbours": {"Sr": "8 Ga (4 at 3.30 and 4 at 3.35 Å), 6 Cu (4 at 3.31 and 2 at 3.42 Å) and 2 Ag at 3.42 Å", "Cu1": "4 Ga at 2.57 Å, 4 Ag at 3.05 Å and 4 Sr at 3.42 Å [distorted cuboctahedron]", "Cu2": "5 Ga at 2.52 Å and 4 Sr at 3.31 Å", "Ag": "4 Ga at 2.57 Å, 4 Cu at 3.05 Å and 4 Sr at 3.42 Å [distorted cuboctahedron]", "Ga1 and Ga2": "4 Cu at 2.52 Å, 4 Ga at 3.05 Å and 4 Sr at 3.35 Å [distorted cuboctahedron]", "Ga3": "3 Cu (1 at 2.52 and 2 at 2.57 Å), 2 Ag at 2.57 Å and 4 Sr at 3.30 Å"}, "lowest_mixture_of_other_formulas": [{"formula": "SrCu9Ga4", "space_group": "I4/mcm", "share_of_atoms": 0.467, "formation_energy_eV_per_atom": -0.21, "structure_is_from": "Alexandria"}, {"formula": "SrGa2", "space_group": "P6/mmm", "share_of_atoms": 0.4, "formation_energy_eV_per_atom": -0.602, "structure_is_from": "the Materials Project"}, {"formula": "SrAg5", "space_group": "P6/mmm", "share_of_atoms": 0.067, "formation_energy_eV_per_atom": -0.181, "structure_is_from": "the Materials Project"}, {"formula": "SrAg2", "space_group": "Imma", "share_of_atoms": 0.067, "formation_energy_eV_per_atom": -0.287, "structure_is_from": "the Materials Project"}], "energy_above_that_mixture_meV_per_atom": 70}, "notes_on_the_results": {"notes": ["No lower state came from starting with parallel spins."]}, "run_times": {"relaxation_and_ground_state": ["The learned potential PET-MAD, first guess at the structure, which DFT may not use (10 atoms): 12 s on 4 vCPUs (AMD EPYC).", "r²SCAN single point, 5 runs (10 atoms): from 14 s (192 k-points, light settings) to 28 s (432 k-points) on 4 vCPUs (AMD EPYC), summing to 96 s.", "r²SCAN relaxation (10 atoms, 196 k-points, 5 steps): 34 s on 4 vCPUs (AMD EPYC).", "r²SCAN single point with band energies (10 atoms, 256 k-points, bands at 115 k-points): 13 s on 16 vCPUs (AMD EPYC).", "Together these used 13 vCPU-minutes."]}}